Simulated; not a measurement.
{"formula": "SmTbO2Br2", "space_group": "P4mm", "property": "band gap", "method": {"name": "HSE06, without phonons or spin–orbit coupling", "program": "our DFT code", "known_error": "In our tests on crystals other than halides to which it gave 4 to 6 eV, HSE06 missed 14 measured band gaps by 0.4 eV on average, nearly always too narrow, and 28 edges of absorption by as much, either way."}, "notes": ["Real 4f levels can lie within the gap, and absorb light below it.", "The remaining notes are on the crystal's structure and ground state.", "Sm and Tb are calculated as trivalent, with their 4f electrons held in the core, so those moments and levels are left out. Their PAW files are pslibrary's, regenerated with an added f projector that was set by agreement with VASP."], "structure": {"cell": {"a": 3.888, "c": 8.074}, "sites": [["Sm", "1a", 0, 0, 0], ["Tb", "1b", 0.5, 0.5, 0.2866], ["O", "2c", 0.5, 0, 0.1482], ["Br", "1a", 0, 0, 0.4858], ["Br", "1b", 0.5, 0.5, 0.8034]], "relaxed_in": "r²SCAN+rVV10", "starting_structure": "a calculated one from the Open Quantum Materials Database"}, "values": {"band_gap_eV": 5.54, "gap_type": "direct", "valence_top_at": "Γ", "conduction_bottom_at": "Γ", "least_direct_gap_eV": 5.54}, "ground_state": {"method": "r²SCAN+rVV10", "program": "our DFT code", "energy_above_hull_meV_per_atom": 3, "band_gap_eV": 4.81, "magnetic_order_without_4f_moments": "none"}, "notes_on_the_results": {"notes": ["The remaining notes are on the crystal's structure and ground state.", "Sm's empty 4f level may really lie below the conduction band, and narrow the gap. Tb's filled 4f level can really lie above the anions' bands, and narrow the gap greatly. Tb₂O₃'s measured optical gap is 3.8 eV (quoted by Gillen et al., arXiv:1208.0503), while in our test HSE06 gave 5.1 with Tb's 4f shell frozen."]}, "run_times": {"this_property": ["Our DFT code, HSE06 single point with band energies (6 atoms, 75 k-points, bands at 4 k-points): 56 s on 16 vCPUs (Intel Xeon)."]}}